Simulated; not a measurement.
{"formula": "CoAuSnSe3", "space_group": "Cmcm", "property": "relaxed structure and formation energy", "method": {"name": "r²SCAN", "program": "dft", "known_error": "On magnetic metals in our tests, it missed measured formation enthalpies by 0.08 eV per atom and volumes by 2% on average. Its competing phases and elements may have used any of our builds. Put on one zero, their energies agreed within 0.13 meV per atom in nine of ten, but about one magnetic run in fifty ended in another state."}, "notes": ["A learned potential took the relaxation's first steps, and DFT finished it. No distortion of lower symmetry was looked for, except any that an order of spins or orbitals brings, so the crystal may be unstable against one.", "The values with spin–orbit coupling rest on a further run, with no atom moved and the spins started along c. All the others leave it out.", "The hull is built from a list of measured and predicted phases of these elements, in the same method. Most of those were relaxed by a learned potential and then loosely by DFT, which in a few left the potential's cell as it was.", "In our tests the cohesive energies of 22 transition metals missed by 0.4 eV per atom on average, and a compound carries its elements' errors in proportion.", "The states at the Fermi level are averaged over about 0.1 eV.", "A label such as Se1 counts that element's sites, in the structure's order.", "Our list of phases has no other structure of this formula, so none was compared.", "Without a U, r²SCAN can turn an insulating sulfide or selenide with moments into a metal, as r²SCAN did GaV₄S₈ in our tests, though most such metals had no gap in HSE06 either.", "r²SCAN can give a metal moments that are too large, or that the real one lacks, and can choose the wrong order."], "structure": {"cell": {"a": 3.716, "b": 13.927, "c": 10.082}, "sites": [["Co", "4a", 0, 0, 0], ["Au", "4c", 0, 0.3302, 0.25], ["Sn", "4c", 0, 0.6782, 0.25], ["Se", "4c", 0, 0.036, 0.25], ["Se", "8f", 0, 0.3889, 0.0172]], "relaxed_in": "r²SCAN", "before_relaxation": {"source": "a calculated one from the Open Quantum Materials Database", "space_group": "Cmcm", "cell": {"a": 3.668, "b": 15.07, "c": 9.679}, "sites": [["Co", "4a", 0, 0, 0], ["Au", "4c", 0, 0.3111, 0.25], ["Sn", "4c", 0, 0.671, 0.25], ["Se", "4c", 0, 0.0351, 0.25], ["Se", "8f", 0, 0.3975, 0.0228]]}}, "values": {"formation_energy_eV_per_atom": -0.236, "energy_above_hull_meV_per_atom": 90, "cohesive_energy_eV_per_atom": 3.4, "band_gap_eV": 0.0, "states_at_fermi_level_per_eV_per_atom": 0.28, "unenhanced_sommerfeld_coefficient_mJ_per_K2_per_mol_of_atoms": 0.66, "density_g_per_cm3": 7.79, "volume_Å3_per_atom": 21.74, "magnetic_order": "antiferromagnetic", "kind_of_order_is_decided_in_this_method": true, "net_moment_μB_per_formula_unit": 0.0, "formation_energy_with_spin_orbit_eV_per_atom": -0.231, "band_gap_with_spin_orbit_eV": 0.0, "states_at_fermi_level_with_spin_orbit_per_eV_per_atom": 0.27, "dimensions_of_bonding": 3, "is_polar": false, "nearest_neighbours_Å": {"Co–Se": 2.42, "Au–Se": 2.49, "Sn–Se": 2.72}, "neighbours": {"Co": "6 Se (4 at 2.42 and 2 at 2.57 Å) [CoSe₆ octahedron, angles 80 to 100°]", "Au": "4 Se (2 at 2.49 and 2 at 3.42 Å, the nearest two 142° apart) and 2 Sn at 2.82 Å [AuSe₄, all to one side, with angles of 66, 74 and 142°; 1 more Se at 4.10 Å]", "Sn": "4 Se (2 at 2.72 and 2 at 2.85 Å) and 2 Au at 2.82 Å [SnSe₄, all to one side, with angles of 76, 86 and 142°]", "Se1": "2 Co at 2.57 Å, 2 Sn at 2.72 Å and 2 Au at 3.42 Å", "Se2": "2 Co at 2.42 Å, 1 Au at 2.49 Å and 1 Sn at 2.85 Å"}, "shortest_distances_of_other_pairs_Å": {"Co–Co": 3.72, "Au–Au": 3.72, "Sn–Sn": 3.72, "Co–Au": 3.92, "Co–Sn": 4.0}, "lowest_mixture_of_other_formulas": [{"formula": "CoAuSe2", "space_group": "P2_1/m", "share_of_atoms": 0.667, "formation_energy_eV_per_atom": -0.261, "structure_is_from": "Alexandria"}, {"formula": "SnSe", "space_group": "Pnma", "share_of_atoms": 0.333, "formation_energy_eV_per_atom": -0.455, "structure_is_from": "the Materials Project"}], "energy_above_that_mixture_meV_per_atom": 90}, "notes_on_the_results": {"notes": ["Through its 6 Se, Co shares edges with 2 Co, 4 Au and 4 Sn, and corners with 2 Co (Co–Se–Co 158°). Through its 4 Se, Au shares edges with 4 Co and 1 Sn, and corners with 2 Au (Au–Se–Au 66°) and 4 Sn. Through its 4 Se, Sn shares edges with 4 Co and 1 Au, and corners with 4 Au and 2 Sn (Sn–Se–Sn 86°).", "The formation energy is relative to ferromagnetic fcc Co (lower in r²SCAN than its usual form), fcc Au, grey Sn and trigonal Se.", "It has no gap, as the valence and conduction bands overlap, by at least 0.24 eV.", "With spin–orbit coupling it has no gap, as the valence and conduction bands overlap by at least 0.23 eV. Without it there is none, as they overlap by at least 0.24 eV. The two overlaps come from different k-points, so a change in them needn't all be the coupling's."]}, "run_times": {"relaxation_and_ground_state": ["The learned potential PET-OMat, first guess at the structure, which DFT may not use (12 atoms): 7 s on 4 vCPUs (AMD EPYC).", "r²SCAN single point, 6 runs (12 atoms): from 17 s (144 k-points, light settings) to 47 s (40 k-points, spin-polarised) on 4 vCPUs (AMD EPYC), summing to 3.4 min.", "r²SCAN single point, 26 runs (spin-polarised): from 11 s (12 atoms, 160 k-points, light settings) to 3.2 min (48 atoms, 120 k-points) on 16 vCPUs (AMD EPYC), summing to 22 min.", "r²SCAN relaxation, 7 runs (spin-polarised): from 17 s (12 atoms, 160 k-points, 2 steps) to 3.0 min (24 atoms, 240 k-points, 6 steps) on 16 vCPUs (AMD EPYC), summing to 11 min.", "r²SCAN single point, 3 runs (24 atoms, 72 k-points, spin-polarised, light settings): 44 s to 1.7 min each on 16 vCPUs (AMD EPYC), summing to 4.0 min.", "r²SCAN single point with band energies, 3 runs (24 atoms, 240 k-points, spin-polarised): from 1.7 min (bands at 30 k-points) to 2.9 min (bands at 174 k-points) on 16 vCPUs (AMD EPYC), summing to 6.5 min.", "r²SCAN single point with density of states (24 atoms, 40 k-points, 320-point k-mesh for the density of states, spin-polarised): 68 s on 16 vCPUs (AMD EPYC).", "r²SCAN+SOC single point with density of states (24 atoms, 40 k-points, 320-point k-mesh for the density of states): 4.0 min on 16 vCPUs (AMD EPYC).", "r²SCAN+SOC single point with band energies (24 atoms, 40 k-points, bands at 12 k-points): 1.8 min on 16 vCPUs (AMD EPYC).", "Together these used 14 vCPU-hours."]}}